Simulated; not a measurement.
{"material": "amorphous Ge₂₆Se₄₃Te₃₁", "nominal_atomic_percent": {"Ge": 26.0, "Se": 43.0, "Te": 31.0}, "how_its_cells_were_made": "A learned potential (a NEP) cooled 6 melts of about 100 atoms (starting temperature 1200 K) at 0.7 K/ps, under 0.3 GPa, and another, PET-MAD, annealed them. VASP, in r²SCAN+rVV10 without spin, then relaxed each glass's atoms and volume at 0 K. The melts were cooled under a load, which was chosen to bring six trial glasses near their measured densities. So fast a quench leaves more disorder than a real glass has, and the composition may really crystallise or unmix.", "cell": "Number 3 of 6. One cell's values scatter about the glass's.", "atoms_in_the_cell": {"Ge": 26, "Se": 43, "Te": 31}, "structure": {"method": "A learned potential's quench, last relaxed in r²SCAN+rVV10 by our DFT code.", "cubic_cell_side_angstrom": 14.751, "positions_angstrom": {"Ge": [[10.66, 13.14, 13.57], [3.14, 9.65, 13.11], [10.6, 9.12, 10.2], [1.35, 11.13, 10.5], [5.07, 11.58, 10.65], [13.08, 3.77, 12.16], [4.24, 3.89, 11.82], [5.43, 7.63, 0.75], [8.53, 8.53, 1.88], [11.74, 6.43, 11.3], [8.45, 13.75, 5.91], [5.92, 5.12, 10.45], [6.32, 6.49, 4.17], [8.68, 11.91, 11.52], [7.18, 6.24, 14.32], [7.72, 5.03, 7.04], [2.85, 5.5, 9.25], [5.32, 12.33, 7.03], [5.66, 2.88, 0.42], [14.67, 13.02, 13.29], [5.93, 1.02, 13.55], [1.16, 0.86, 3.92], [10.85, 1.02, 7.84], [3.16, 14.59, 6.87], [1.47, 4.19, 6.85], [14.52, 0.74, 7.28]], "Se": [[14.02, 11.94, 11.29], [1.6, 0.08, 8.63], [11.54, 10.49, 8.51], [3.44, 3.55, 8.0], [0.78, 0.33, 13.04], [14.14, 3.08, 7.27], [2.08, 4.77, 11.37], [11.0, 4.78, 12.82], [10.44, 6.91, 9.35], [13.01, 1.32, 2.12], [9.12, 14.14, 8.15], [7.34, 11.63, 6.02], [4.86, 10.53, 8.55], [6.75, 13.25, 10.91], [9.09, 11.35, 13.8], [8.6, 6.92, 3.61], [3.04, 12.7, 11.23], [14.59, 14.22, 5.26], [6.44, 4.33, 5.16], [4.64, 6.24, 2.53], [1.95, 14.18, 2.19], [5.25, 14.51, 8.02], [7.62, 7.42, 7.34], [4.7, 6.92, 9.53], [2.03, 11.65, 14.29], [6.41, 9.61, 1.67], [13.75, 5.45, 10.59], [10.63, 13.22, 11.17], [9.18, 7.54, 14.62], [1.19, 6.39, 7.83], [12.65, 1.68, 11.13], [4.39, 2.37, 2.32], [4.3, 4.53, 14.09], [6.9, 0.67, 5.18], [8.37, 9.97, 10.21], [11.81, 8.65, 12.18], [3.0, 1.64, 5.28], [3.19, 7.85, 14.62], [3.37, 12.55, 5.64], [14.69, 2.77, 3.16], [6.99, 3.64, 8.88], [12.72, 14.35, 8.27], [1.68, 8.94, 11.41]], "Te": [[4.4, 1.35, 11.47], [13.63, 9.03, 8.21], [12.84, 7.01, 1.01], [0.56, 6.94, 4.09], [9.84, 0.75, 14.45], [2.12, 4.7, 4.37], [14.65, 3.34, 14.16], [10.66, 2.67, 9.85], [7.75, 6.31, 11.8], [12.78, 12.5, 0.27], [10.61, 2.23, 5.5], [5.61, 9.74, 12.38], [1.96, 9.1, 5.07], [0.42, 5.97, 14.74], [7.8, 4.17, 1.03], [7.94, 0.74, 2.84], [10.3, 4.74, 6.58], [0.85, 10.89, 7.96], [10.47, 9.62, 5.09], [12.06, 11.85, 5.41], [5.46, 8.0, 6.09], [12.25, 5.39, 3.16], [5.95, 13.6, 2.31], [2.64, 1.31, 0.65], [10.59, 9.99, 2.34], [0.75, 10.39, 1.36], [11.19, 3.17, 1.94], [10.41, 13.73, 4.16], [3.1, 10.17, 2.84], [8.22, 1.5, 12.39], [6.01, 13.31, 14.37]]}}, "density": {"method": "The volume that VASP's r²SCAN+rVV10 gave after the learned potential's quench.", "known_error": "It was about 4% under the measured density in 32 chalcogenide glasses and films.", "g_per_cm3": 4.78}, "thermal_conductivity": {"method": "Calculated by the harmonic theory of Allen and Feldman, in r²SCAN+rVV10 without spin, by our plane-wave PAW DFT code. That relaxed the cell's atoms again at its volume, to 0.003 eV/Å, and found its force constants by perturbation theory, at 300 eV and Γ. They were interpolated to 4×4×4 wavevectors, with the long-ranged forces of the Born charges. A mode's diffusivity sums its couplings to the others by the heat flux, and we gave that sum's delta function a Gaussian's standard deviation of 0.34 meV, which is four spacings of the lower half of the modes. The modes have Bose–Einstein statistics, and the structure is frozen at every temperature. Anharmonicity, the long free paths of sound waves, any electrons' heat and a film's interfaces are left out.", "known_error": "It usually reads low, and it failed its check on changes. For about 35 chalcogenide glasses and films at room temperature, it gave a median of about 0.75 of the measured value, and 0.6 to 1.15 for eight in ten. Most bulk selenides read about 0.7, as did Ge₂Sb₂Te₅, the best-measured film, while one laboratory's films and two Te-rich glasses mostly read high. It followed the changes among bulk Ge–Ga–Se glasses, but among like tellurides it did worse than assuming none. Other temperatures are unchecked, and many such glasses soften or crystallise below 600 K.", "at_300_k_w_per_m_k": 0.131, "along_x_y_and_z_at_300_k_w_per_m_k": [0.144, 0.105, 0.143], "by_temperature_w_per_m_k": {"100 K": 0.12, "150 K": 0.126, "200 K": 0.128, "250 K": 0.13, "300 K": 0.131, "400 K": 0.131, "500 K": 0.132, "600 K": 0.132}}, "dielectric_response": {"method": "Perturbation theory in r²SCAN+rVV10 by our DFT code, on one shifted k-point, with the ions' part from the harmonic modes at Γ. One soft mode can dominate that part in a cell.", "known_error": "These weren't checked against measurements, and defect levels in a quenched cell's gap can inflate them. In 99 chalcogenide cells the electronic constant was a median 6% above that of a method in VASP, and the static one 9%. In this cell, the program warned that the k-points may be too few for this response.", "electronic_dielectric_constant": 8.82, "static_dielectric_constant": 11.7, "mean_born_charges_e": {"Ge": 2.38, "Se": -1.34, "Te": -0.14}}, "run_times": ["r²SCAN+rVV10 relaxation, perturbation theory with a field and Allen–Feldman sums in our DFT code (100 atoms): 1,454 s on 16 vCPUs (AMD EPYC)."]}